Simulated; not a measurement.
{"formula": "Li2AmO3", "space_group": "Cmmm", "property": "magnetic ground state among collinear orders", "method": {"name": "r²SCAN", "program": "dft", "known_error": "On compounds of Ce, Yb and the actinides in our tests, it told rightly whether a magnet has a net moment or is an antiferromagnet in 29 of 41, and gave moments to 30 of 43 that have no magnetic order."}, "notes": ["The moments are spins alone, and a site's is that within a sphere whose radius is about 0.4 of its atom's shortest bond.", "A label such as O1 counts that element's sites, in the structure's order.", "The values with spin–orbit coupling rest on a further run, with no atom moved and the spins started along c. All the others leave it out.", "The polarisation is averaged over about 0.1 eV.", "Nearly all the compounds of Am from which the hull is built are copies of like elements' compounds, so a missing competing phase is likelier than usual.", "A partly filled 5f shell has several states in r²SCAN, and a calculation can end in one that is up to 0.1 eV per atom above the lowest, with another gap and another ranking of the magnetic orders. In our tests against measurement, r²SCAN bound trivalent americium too weakly, by about 0.8 eV for each Am atom, and tetravalent by 0.4. So it can make americium divalent where it really isn't.", "The moments on americium are the spins alone, without the orbital moment, which opposes the spin and is usually as large or larger. The real moments on americium, and their order, may be quite different, or they may vanish.", "r²SCAN can give a metal moments that are too large, or that the real one lacks, and can choose the wrong order."], "caution": "Some of these results are doubtful; see the notes after them.", "values": {"magnetic_order": "ferromagnetic", "kind_of_order_is_decided_in_this_method": false, "net_moment_μB_per_formula_unit": 5.0, "magnetisation_T": 0.8, "site_moments_μB": {"Am": 4.7, "O1": -0.11, "O2": -0.1}, "spin_polarisation_at_fermi_level_percent": 100, "whole_band_gap_of_the_insulating_spin_eV": 4.41, "with_spin_orbit": {"sizes_of_spin_moments_μB": {"Am": 4.5}, "net_spin_moment_μB_per_formula_unit": 4.85}, "without_it_on_the_same_k_points": {"sizes_of_spin_moments_μB": {"Am": 4.7}, "net_spin_moment_μB_per_formula_unit": 5.0}, "list_of_orders": [{"order": "parallel spins", "energy_meV_per_magnetic_atom": 0}, {"order": "spins opposed in none of the Am–Am pairs at 3.49 Å, none at 4.43 Å and all at 5.23 Å", "energy_meV_per_magnetic_atom": 2.5}, {"order": "spins opposed in none of the Am–Am pairs at 3.49 Å, half at 4.43 Å and 1/4 at 5.23 Å", "energy_meV_per_magnetic_atom": 17.3}, {"order": "spins opposed in all of the Am–Am pairs at 3.49 Å, all at 4.43 Å and half at 5.23 Å", "energy_meV_per_magnetic_atom": 19.6}]}, "structure": {"cell": {"a": 4.432, "b": 9.464, "c": 3.49}, "sites": [["Li", "4i", 0, 0.1549, 0], ["Am", "2c", 0.5, 0, 0.5], ["O", "2d", 0, 0, 0.5], ["O", "4i", 0, 0.3561, 0]], "relaxed_in": "r²SCAN", "starting_structure": "a guess, made by putting other elements into another crystal's structure, with its cell estimated from like compounds, by learned potentials and a fit to DFT's volumes"}, "ground_state": {"method": "r²SCAN", "program": "dft", "energy_above_hull_meV_per_atom": 14}, "notes_on_the_results": {"notes": ["By their coarse meshes of k-points, the list's energies can be several meV off.", "The magnetic order is undecided, since the lowest states are too close to rank with confidence. One of them has opposed spins and no net moment, and the values are for another. The pairs that O bridges at over 140° are Am–O–Am at 4.43 Å (180°).", "This is the lowest state found from eight collinear starts. The list's distances and energies, per Am, are from rougher runs with fewer k-points, on the structure relaxed from parallel spins. With the full k-points, and relaxed only where that promised a gain, the best other state lies 2.4 meV per Am higher. The list leaves out further states, from +31 up.", "It is a half-metal, with its gap in the minority spin. r²SCAN puts the filled 5f levels of americium too high and the empty ones too low, which can close a gap, and then makes its magnetic order and spin polarisation unreliable. Such salts are usually insulators, so the real crystal may well have a gap."]}}